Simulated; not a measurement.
{"formula": "Y2Ru5GeSi2", "space_group": "P4/mbm", "property": "plasma frequency and Fermi velocity", "method": {"name": "r²SCAN", "program": "The DFT code and BoltzTraP2 26.3.1", "known_error": "In our tests on 28 metals, its plasma frequencies missed the measured ones by 13% in the median and were mostly too high, most of all in the magnets Fe and FeSn, at 1.7 and 2.6 times the measured."}, "notes": ["BoltzTraP2 interpolated the bands from 462 irreducible k-points. The sums over the Fermi surface are at 300 K, without spin–orbit coupling. The plasma frequency is Drude's, unscreened. All electrons are taken to have one mean free path λ, which isn't calculated. Correlations that make electrons heavier are left out."], "values": {"plasma_frequency_eV": 3.21, "rms_fermi_velocity_1e5_m_per_s": 4.5, "resistivity_times_mean_free_path_1e-16_ohm_m2": 23.2, "lowest_plasma_frequency_eV": 2.36, "highest_plasma_frequency_eV": 4.45, "resistivity_times_mean_free_path_along_best_axis_1e-16_ohm_m2": 13.5, "resistivity_times_mean_free_path_along_worst_axis_1e-16_ohm_m2": 36.2}, "structure": {"cell": {"a": 9.931, "c": 3.181}, "sites": [["Y", "4g", 0.1732, 0.6732, 0], ["Ru", "2c", 0, 0.5, 0.5], ["Ru", "8j", 0.0667, 0.2053, 0.5], ["Ge", "2a", 0, 0, 0], ["Si", "4g", 0.3727, 0.8727, 0]], "relaxed_in": "r²SCAN", "starting_structure": "a calculated one from the Alexandria database"}, "ground_state": {"method": "r²SCAN", "program": "dft", "energy_above_hull_meV_per_atom": 55, "magnetic_order": "none"}, "notes_on_the_results": {"notes": ["The plasma frequency is 2.36 eV in the ab plane and 4.45 along c, with a root mean square of 3.21. On their own k-mesh, these sums have 0.31 states per eV and atom at the Fermi level.", "The resistivity times λ is 36.2 × 10⁻¹⁶ Ω m² in the ab plane and 13.5 along c, with a harmonic mean of 23.2."]}, "run_times": {"this_property": ["r²SCAN single point with band energies, 7 runs (20 atoms, 144 k-points): from 19 s (bands at 42 k-points) to 77 s (bands at 320 k-points) on 16 vCPUs (Intel Xeon), summing to 5.8 min.", "BoltzTraP2, band interpolation and Boltzmann transport, 4 runs (20 atoms, 9 bands): from 3 s (42 irreducible k-points) to 5 s (462 irreducible k-points) on 4 vCPUs (AMD EPYC), summing to 17 s.", "Together these used 94 vCPU-minutes."]}}